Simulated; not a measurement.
{"formula": "Hf2Pt2SnGe", "space_group": "Pm", "property": "spin–orbit splittings at the band edges", "method": {"name": "r²SCAN with spin–orbit coupling", "program": "dft", "known_error": "In our tests on 11 semiconductors with no atom heavier than tellurium, r²SCAN's split-off energies were typically 5% under the measured ones (in Carrier and Wei, arXiv:cond-mat/0403409), while its gaps are usually too narrow, and its spin splittings have had only one test against measurement (Sakano et al., arXiv:1205.3005)."}, "notes": ["The bands, and so the gap, were made self-consistent with spin–orbit coupling, with no atom moved.", "Coordinates of k are in the reciprocal axes of the conventional cell.", "The remaining notes are on the crystal's structure and ground state.", "In an intermetallic compound, boride, carbide or silicide of a transition metal, the gap in r²SCAN can be too wide as well as too narrow.", "With spin–orbit coupling a gap in r²SCAN is usually too narrow, so it needn't be nearer the real one than the gap without."], "caution": "The crystal's structure or ground state is in some doubt; see the notes after the results.", "structure": {"cell": {"a": 10.815, "b": 4.416, "c": 10.818, "beta": 109.5}, "sites": [["Hf", "1a", 0, 0, 0], ["Hf", "1a", 0.2441, 0, 0.7517], ["Hf", "1a", 0.4933, 0, 0.4897], ["Hf", "1a", 0.7492, 0, 0.2476], ["Hf", "1b", 0.1211, 0.5, 0.3674], ["Hf", "1b", 0.37, 0.5, 0.1225], ["Hf", "1b", 0.6267, 0.5, 0.8767], ["Hf", "1b", 0.8686, 0.5, 0.6216], ["Pt", "1a", 0.2442, 0, 0.9992], ["Pt", "1a", 0.497, 0, 0.7473], ["Pt", "1a", 0.7408, 0, 0.4919], ["Pt", "1a", 0.9981, 0, 0.244], ["Pt", "1b", 0.1201, 0.5, 0.6271], ["Pt", "1b", 0.3695, 0.5, 0.3662], ["Pt", "1b", 0.6271, 0.5, 0.1278], ["Pt", "1b", 0.8777, 0.5, 0.8773], ["Sn", "1a", 0.4977, 0, 0.999], ["Sn", "1a", 0.7472, 0, 0.7473], ["Sn", "1a", 0.9964, 0, 0.4972], ["Sn", "1b", 0.3708, 0.5, 0.6218], ["Ge", "1a", 0.2459, 0, 0.2454], ["Ge", "1b", 0.1212, 0.5, 0.8739], ["Ge", "1b", 0.6207, 0.5, 0.3703], ["Ge", "1b", 0.8736, 0.5, 0.1227]], "relaxed_in": "r²SCAN", "starting_structure": "a calculated one from the Open Quantum Materials Database"}, "values": {"r²SCAN_gap_without_the_coupling_eV": 1.14, "r²SCAN_gap_with_the_coupling_eV": 1.02, "valence_top_at": "near k = (0.03, 0, −0.07)", "conduction_bottom_at": "near k = (0.04, 0.5, −0.04)", "valence_spin_splitting_meV": 20, "conduction_spin_splitting_meV": 4, "conduction_spin_splitting_coefficient_α_eV_Å": 0.15}, "ground_state": {"method": "r²SCAN", "program": "dft", "energy_above_hull_meV_per_atom": 15, "magnetic_order": "none"}, "notes_on_the_results": {"notes": ["Without the coupling, the valence edge at Γ has three levels within 6.2 meV. With it, the second pair of levels there lies 2.9 meV lower than the first, and the third 558 meV lower. The closest fit to one threefold level has a split-off energy of 556 meV. That doesn't count as a value, since without the coupling another level lies 653 meV lower, and the coupling here may be strong enough to mingle the two.", "Without the coupling, the conduction edge isn't a threefold level that lies clear of the other bands, so it gets no split-off energy.", "Spins at the valence edge: the band's two branches lie 20 meV apart. The edge lies 0.043 Å⁻¹ from Γ, where time reversal makes them meet, and 5.1 meV higher than the band there. At Γ the level is fourfold, or nearly, so no one linear coefficient describes it. In the directions that were tried, a step of 0.004 Å⁻¹ parts the two levels nearest the gap as an α of up to 0.23 eV Å would, which doesn't count.", "Spins at the conduction edge: the band's two branches lie 4.2 meV apart. The edge lies 0.030 Å⁻¹ from the zone-boundary point k = (0, 0.5, 0), where time reversal makes them meet, and under 1 meV lower than the band there. Near that point they part by 2αk, with a linear coefficient α of 0.15 eV Å roughly across [1 0 3] and next to nothing along it. The spins circle round the point at right angles to k, in Rashba's pattern. Their component along any one axis makes up at most 78% of their squared length, with each direction of k weighted by its splitting squared. But the spin–orbit field that splits the branches keeps less to one axis than the spins do, since they follow it more fully along some axes than along others. The field's share, which is the largest α² over the sum of α² along α's three principal axes, is 57%, and counts as the overall share. Rashba's pattern makes up 91% of the spins' squared length, with the same weights.", "The remaining notes are on the crystal's structure and ground state.", "The ground state's band edges weren't searched for again with spin–orbit coupling, so its gap with that may be too wide."]}, "run_times": {"this_property": ["r²SCAN+SOC single point with band energies (24 atoms, 24 k-points, with a search for the band edges over many further k-points): 13 min on 16 vCPUs (Intel Xeon)."]}}